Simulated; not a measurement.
{"material": "amorphous Sc₀.₉Ba₀.₁O₁.₄₅ on 4H-SiC", "family": "amorphous insulators on GaN and silicon carbide", "design": {"channel": "4H-SiC", "host": "Sc", "guest": "Ba", "share": 0.1, "nitrogen": 0}, "what": "one periodic stack of amorphous Sc₀.₉Ba₀.₁O₁.₄₅ and 4H-SiC(0001), with two interfaces", "formula": "Ba4Sc36C120H24O70Si120", "method": "Quenched from the melt with the learned potential PET-MAD, and partly relaxed in r²SCAN with the channel's inner planes held. The barriers use this stack's line-up, HSE06 edges for the channel, and dielectric-dependent PBE0 edges for the vibrating glass. The channel is two mirrored halves, whose backs are capped with hydrogen and face each other across a gap.", "check_against_measurements": {"summary": "Barriers for holes were compared with 18 photoemission values from three groups, mostly of simple oxides on GaN. A change of insulator within one group's values was 0.63 eV off, against 1.03 eV for predicting no change, but among the metal oxides alone it was hardly better than predicting no change. Barriers for electrons failed the same check (1.6 eV off, no better than no change), and oxynitrides, the interface's own dipole and the other properties are unchecked.", "properties": {"barrier for holes": {"bar": "missed, with an error in a change of 0.63 eV, where 0.5 was allowed and predicting no change gives 1.03", "least_change_taken_as_resolved": "0.65 eV"}}, "failed": {"barrier for electrons": "an error in a change of 1.63 eV, against a bar of 0.50 and 1.60 for predicting no change"}}, "known_limit": "Against 12 measured cases on GaN and SiC, ten of this method's conduction edges were within about 0.8 eV, as often high as low. MgO's was about 3 eV too low, and that of an oxide of Al and Ti 1.5 eV too high. So a change in the barrier for electrons between insulators was no better than predicting none.", "caveats": ["By our own rule, a cell is partly crystallised if its cations' strongest Bragg peak is over half a perfect crystal's. Glassy ones have 0.15 to 0.4 of it, and some lie between.", "The hybrid's gaps of these glasses can miss those of real films by about 2 eV either way. Silica's is 9.9 eV against a measured 8.9 (Afanas'ev and Stesmans, 2000), and MgO's barriers on GaN are 2.3 eV for holes and 0.1 for electrons, against a measured 1.2 and 2.8 (Supardan and colleagues, 2019)."], "quench_ps": 13.8, "partly_crystallised": false, "strongest_bragg_peak_of_the_cations": 0.295, "barriers_ev": {"electrons": 0.244, "holes": 2.496}, "r2scan_gap_at_one_k_point_ev": 2.16, "largest_force_left_ev_angstrom": 0.09, "structure_from_learned_potential": {"lattice_angstrom": [[9.228, 5.328, 0.0], [-9.228, 5.328, 0.0], [0.0, 0.0, 45.89]], "sites_fractional": [["Si", 0.0007, 0.5019, 0.5964], ["Si", 0.1662, 0.8355, 0.596], ["Si", 0.0032, 0.0014, 0.5967], ["Si", 0.1665, 0.3314, 0.5971], ["Si", 0.3317, 0.665, 0.5979], ["Si", 0.3383, 0.1702, 0.5966], ["Si", 0.5036, 0.5033, 0.5979], ["Si", 0.6655, 0.8308, 0.5966], ["Si", 0.495, 0.9961, 0.5993], ["Si", 0.673, 0.3415, 0.5986], ["Si", 0.8328, 0.6694, 0.5982], ["Si", 0.8313, 0.1683, 0.5968], ["C", 0.1679, 0.6674, 0.5833], ["C", 0.335, 0.0019, 0.5832], ["C", 0.1687, 0.1673, 0.5833], ["C", 0.3337, 0.4994, 0.5842], ["C", 0.4988, 0.8325, 0.5843], ["C", 0.5047, 0.3377, 0.584], ["C", 0.6675, 0.6671, 0.5831], ["C", 0.8337, 0.0013, 0.5841], ["C", 0.6636, 0.1669, 0.5852], ["C", 0.836, 0.5048, 0.5834], ["C", 0.9982, 0.8339, 0.5834], ["C", 0.9999, 0.3332, 0.5836], ["Si", 0.167, 0.6667, 0.5423], ["Si", 0.3341, 0.0005, 0.5424], ["Si", 0.167, 0.1667, 0.5422], ["Si", 0.3335, 0.5, 0.5427], ["Si", 0.4994, 0.8332, 0.5428], ["Si", 0.5012, 0.3344, 0.5427], ["Si", 0.6668, 0.6664, 0.5423], ["Si", 0.8333, 0.0002, 0.5425], ["Si", 0.6655, 0.1665, 0.5431], ["Si", 0.8335, 0.501, 0.5424], ["Si", 0.9992, 0.8331, 0.5423], ["Si", 0.9999, 0.3332, 0.5423], ["C", 0.1667, 0.5, 0.5287], ["C", 0.3333, 0.8333, 0.5287], ["C", 0.1667, 1.0, 0.5287], ["C", 0.3333, 0.3333, 0.5287], ["C", 0.5, 0.6667, 0.5287], ["C", 0.5, 0.1667, 0.5287], ["C", 0.6667, 0.5, 0.5287], ["C", 0.8333, 0.8333, 0.5287], ["C", 0.6667, 1.0, 0.5287], ["C", 0.8333, 0.3333, 0.5287], ["C", 0.0, 0.6667, 0.5287], ["C", 0.0, 0.1667, 0.5287], ["Si", 0.1667, 0.5, 0.4874], ["Si", 0.3333, 0.8333, 0.4874], ["Si", 0.1667, 1.0, 0.4874], ["Si", 0.3333, 0.3333, 0.4874], ["Si", 0.5, 0.6667, 0.4874], ["Si", 0.5, 0.1667, 0.4874], ["Si", 0.6667, 0.5, 0.4874], ["Si", 0.8333, 0.8333, 0.4874], ["Si", 0.6667, 1.0, 0.4874], ["Si", 0.8333, 0.3333, 0.4874], ["Si", 0.0, 0.6667, 0.4874], ["Si", 0.0, 0.1667, 0.4874], ["C", 0.1667, 0.6667, 0.4737], ["C", 0.3333, 0.0, 0.4737], ["C", 0.1667, 0.1667, 0.4737], ["C", 0.3333, 0.5, 0.4737], ["C", 0.5, 0.8333, 0.4737], ["C", 0.5, 0.3333, 0.4737], ["C", 0.6667, 0.6667, 0.4737], ["C", 0.8333, 0.0, 0.4737], ["C", 0.6667, 0.1667, 0.4737], ["C", 0.8333, 0.5, 0.4737], ["C", 0.0, 0.8333, 0.4737], ["C", 0.0, 0.3333, 0.4737], ["Si", 0.1667, 0.6667, 0.4326], ["Si", 0.3333, 0.0, 0.4326], ["Si", 0.1667, 0.1667, 0.4326], ["Si", 0.3333, 0.5, 0.4326], ["Si", 0.5, 0.8333, 0.4326], ["Si", 0.5, 0.3333, 0.4326], ["Si", 0.6667, 0.6667, 0.4326], ["Si", 0.8333, 0.0, 0.4326], ["Si", 0.6667, 0.1667, 0.4326], ["Si", 0.8333, 0.5, 0.4326], ["Si", 0.0, 0.8333, 0.4326], ["Si", 0.0, 0.3333, 0.4326], ["C", 1.0, 0.5, 0.419], ["C", 0.1667, 0.8333, 0.419], ["C", 0.0, 0.0, 0.419], ["C", 0.1667, 0.3333, 0.419], ["C", 0.3333, 0.6667, 0.419], ["C", 0.3333, 0.1667, 0.419], ["C", 0.5, 0.5, 0.419], ["C", 0.6667, 0.8333, 0.419], ["C", 0.5, 1.0, 0.419], ["C", 0.6667, 0.3333, 0.419], ["C", 0.8333, 0.6667, 0.419], ["C", 0.8333, 0.1667, 0.419], ["Si", 1.0, 0.5, 0.3777], ["Si", 0.1667, 0.8333, 0.3777], ["Si", 0.0, 0.0, 0.3777], ["Si", 0.1667, 0.3333, 0.3777], ["Si", 0.3333, 0.6667, 0.3777], ["Si", 0.3333, 0.1667, 0.3777], ["Si", 0.5, 0.5, 0.3777], ["Si", 0.6667, 0.8333, 0.3777], ["Si", 0.5, 1.0, 0.3777], ["Si", 0.6667, 0.3333, 0.3777], ["Si", 0.8333, 0.6667, 0.3777], ["Si", 0.8333, 0.1667, 0.3777], ["C", 0.1667, 0.6667, 0.364], ["C", 0.3333, 0.0, 0.364], ["C", 0.1667, 0.1667, 0.364], ["C", 0.3333, 0.5, 0.364], ["C", 0.5, 0.8333, 0.364], ["C", 0.5, 0.3333, 0.364], ["C", 0.6667, 0.6667, 0.364], ["C", 0.8333, 0.0, 0.364], ["C", 0.6667, 0.1667, 0.364], ["C", 0.8333, 0.5, 0.364], ["C", 0.0, 0.8333, 0.364], ["C", 0.0, 0.3333, 0.364], ["H", 0.1667, 0.6667, 0.3406], ["H", 0.3333, 0.0, 0.3406], ["H", 0.1667, 0.1667, 0.3406], ["H", 0.3333, 0.5, 0.3406], ["H", 0.5, 0.8333, 0.3406], ["H", 0.5, 0.3333, 0.3406], ["H", 0.6667, 0.6667, 0.3406], ["H", 0.8333, 0.0, 0.3406], ["H", 0.6667, 0.1667, 0.3406], ["H", 0.8333, 0.5, 0.3406], ["H", 0.0, 0.8333, 0.3406], ["H", 0.0, 0.3333, 0.3406], ["Si", 0.0018, 0.501, 0.9986], ["Si", 0.1669, 0.8381, 0.9974], ["Si", 0.0002, 0.0055, 0.9995], ["Si", 0.17, 0.3361, 0.0019], ["Si", 0.3326, 0.6702, 0.9993], ["Si", 0.3348, 0.1709, 0.0012], ["Si", 0.4989, 0.5023, 0.0], ["Si", 0.6664, 0.8366, 0.0014], ["Si", 0.4981, 0.0039, 0.0011], ["Si", 0.6665, 0.3352, 0.9982], ["Si", 0.8335, 0.6752, 0.9969], ["Si", 0.8308, 0.1661, 0.0012], ["C", 0.1657, 0.6701, 0.0123], ["C", 0.3306, 0.0015, 0.0139], ["C", 0.1671, 0.1684, 0.0144], ["C", 0.3343, 0.5045, 0.0143], ["C", 0.499, 0.8363, 0.0139], ["C", 0.5023, 0.3373, 0.0135], ["C", 0.6668, 0.6684, 0.0133], ["C", 0.8333, 0.002, 0.0144], ["C", 0.6666, 0.1701, 0.0141], ["C", 0.8343, 0.5051, 0.011], ["C", 0.0004, 0.8369, 0.0122], ["C", 0.9997, 0.3342, 0.0137], ["Si", 0.1663, 0.6675, 0.0541], ["Si", 0.3322, 0.9997, 0.0548], ["Si", 0.1665, 0.1664, 0.0552], ["Si", 0.3338, 0.5011, 0.0551], ["Si", 0.4996, 0.8336, 0.0549], ["Si", 0.5009, 0.3342, 0.0547], ["Si", 0.6671, 0.6666, 0.0546], ["Si", 0.8334, 0.0003, 0.0552], ["Si", 0.6667, 0.1675, 0.0549], ["Si", 0.8335, 0.5014, 0.0536], ["Si", 0.0001, 0.8336, 0.054], ["Si", 0.9998, 0.3337, 0.0549], ["C", 0.1667, 0.5, 0.0685], ["C", 0.3333, 0.8333, 0.0685], ["C", 0.1667, 1.0, 0.0685], ["C", 0.3333, 0.3333, 0.0685], ["C", 0.5, 0.6667, 0.0685], ["C", 0.5, 0.1667, 0.0685], ["C", 0.6667, 0.5, 0.0685], ["C", 0.8333, 0.8333, 0.0685], ["C", 0.6667, 1.0, 0.0685], ["C", 0.8333, 0.3333, 0.0685], ["C", 0.0, 0.6667, 0.0685], ["C", 0.0, 0.1667, 0.0685], ["Si", 0.1667, 0.5, 0.1097], ["Si", 0.3333, 0.8333, 0.1097], ["Si", 0.1667, 1.0, 0.1097], ["Si", 0.3333, 0.3333, 0.1097], ["Si", 0.5, 0.6667, 0.1097], ["Si", 0.5, 0.1667, 0.1097], ["Si", 0.6667, 0.5, 0.1097], ["Si", 0.8333, 0.8333, 0.1097], ["Si", 0.6667, 1.0, 0.1097], ["Si", 0.8333, 0.3333, 0.1097], ["Si", 0.0, 0.6667, 0.1097], ["Si", 0.0, 0.1667, 0.1097], ["C", 0.1667, 0.6667, 0.1235], ["C", 0.3333, 0.0, 0.1235], ["C", 0.1667, 0.1667, 0.1235], ["C", 0.3333, 0.5, 0.1235], ["C", 0.5, 0.8333, 0.1235], ["C", 0.5, 0.3333, 0.1235], ["C", 0.6667, 0.6667, 0.1235], ["C", 0.8333, 0.0, 0.1235], ["C", 0.6667, 0.1667, 0.1235], ["C", 0.8333, 0.5, 0.1235], ["C", 0.0, 0.8333, 0.1235], ["C", 0.0, 0.3333, 0.1235], ["Si", 0.1667, 0.6667, 0.1646], ["Si", 0.3333, 0.0, 0.1646], ["Si", 0.1667, 0.1667, 0.1646], ["Si", 0.3333, 0.5, 0.1646], ["Si", 0.5, 0.8333, 0.1646], ["Si", 0.5, 0.3333, 0.1646], ["Si", 0.6667, 0.6667, 0.1646], ["Si", 0.8333, 0.0, 0.1646], ["Si", 0.6667, 0.1667, 0.1646], ["Si", 0.8333, 0.5, 0.1646], ["Si", 0.0, 0.8333, 0.1646], ["Si", 0.0, 0.3333, 0.1646], ["C", 1.0, 0.5, 0.1782], ["C", 0.1667, 0.8333, 0.1782], ["C", 0.0, 0.0, 0.1782], ["C", 0.1667, 0.3333, 0.1782], ["C", 0.3333, 0.6667, 0.1782], ["C", 0.3333, 0.1667, 0.1782], ["C", 0.5, 0.5, 0.1782], ["C", 0.6667, 0.8333, 0.1782], ["C", 0.5, 1.0, 0.1782], ["C", 0.6667, 0.3333, 0.1782], ["C", 0.8333, 0.6667, 0.1782], ["C", 0.8333, 0.1667, 0.1782], ["Si", 1.0, 0.5, 0.2195], ["Si", 0.1667, 0.8333, 0.2195], ["Si", 0.0, 0.0, 0.2195], ["Si", 0.1667, 0.3333, 0.2195], ["Si", 0.3333, 0.6667, 0.2195], ["Si", 0.3333, 0.1667, 0.2195], ["Si", 0.5, 0.5, 0.2195], ["Si", 0.6667, 0.8333, 0.2195], ["Si", 0.5, 1.0, 0.2195], ["Si", 0.6667, 0.3333, 0.2195], ["Si", 0.8333, 0.6667, 0.2195], ["Si", 0.8333, 0.1667, 0.2195], ["C", 0.1667, 0.6667, 0.2332], ["C", 0.3333, 0.0, 0.2332], ["C", 0.1667, 0.1667, 0.2332], ["C", 0.3333, 0.5, 0.2332], ["C", 0.5, 0.8333, 0.2332], ["C", 0.5, 0.3333, 0.2332], ["C", 0.6667, 0.6667, 0.2332], ["C", 0.8333, 0.0, 0.2332], ["C", 0.6667, 0.1667, 0.2332], ["C", 0.8333, 0.5, 0.2332], ["C", 0.0, 0.8333, 0.2332], ["C", 0.0, 0.3333, 0.2332], ["H", 0.1667, 0.6667, 0.2565], ["H", 0.3333, 0.0, 0.2565], ["H", 0.1667, 0.1667, 0.2565], ["H", 0.3333, 0.5, 0.2565], ["H", 0.5, 0.8333, 0.2565], ["H", 0.5, 0.3333, 0.2565], ["H", 0.6667, 0.6667, 0.2565], ["H", 0.8333, 0.0, 0.2565], ["H", 0.6667, 0.1667, 0.2565], ["H", 0.8333, 0.5, 0.2565], ["H", 0.0, 0.8333, 0.2565], ["H", 0.0, 0.3333, 0.2565], ["O", 0.3251, 0.6593, 0.6342], ["Sc", 0.8624, 0.4063, 0.798], ["O", 0.4762, 0.9782, 0.6352], ["Sc", 0.1756, 0.4605, 0.7846], ["O", 0.0463, 0.6851, 0.7392], ["Sc", 0.8722, 0.5447, 0.6619], ["O", 0.7965, 0.0479, 0.7427], ["O", 0.2731, 0.0201, 0.6823], ["O", 0.6312, 0.8199, 0.9095], ["O", 0.0791, 0.5768, 0.7957], ["O", 0.488, 0.6075, 0.6893], ["O", 0.8982, 0.4015, 0.6886], ["Sc", 0.5949, 0.1711, 0.8316], ["O", 0.3033, 0.7829, 0.7035], ["O", 0.1657, 0.838, 0.6308], ["O", 0.2336, 0.343, 0.8527], ["Sc", 0.102, 0.0541, 0.7752], ["Sc", 0.1911, 0.1246, 0.6605], ["O", 0.8396, 0.2933, 0.9149], ["O", 0.3025, 0.307, 0.6865], ["O", 0.494, 0.0167, 0.9658], ["Sc", 0.0544, 0.1919, 0.8268], ["O", 0.7886, 0.3895, 0.8395], ["O", 0.1932, 0.9404, 0.7916], ["O", 0.9235, 0.0167, 0.8009], ["Sc", 0.8814, 0.8918, 0.8579], ["O", 0.7868, 0.6772, 0.8781], ["O", 0.1179, 0.1253, 0.7348], ["Sc", 0.4966, 0.6775, 0.942], ["O", 0.1762, 0.3341, 0.9663], ["O", 0.4227, 0.522, 0.9087], ["O", 0.9554, 0.8391, 0.7033], ["O", 0.6927, 0.3623, 0.6339], ["Sc", 0.1497, 0.8585, 0.7077], ["Sc", 0.7697, 0.7864, 0.7872], ["Sc", 0.1457, 0.2989, 0.7119], ["O", 0.3392, 0.1803, 0.9655], ["O", 0.4874, 0.5018, 0.9641], ["Sc", 0.9071, 0.9877, 0.7172], ["O", 0.9585, 0.9464, 0.9009], ["Ba", 0.4897, 0.4415, 0.729], ["Sc", 0.0044, 0.3171, 0.9425], ["O", 0.823, 0.6689, 0.6343], ["O", 0.6678, 0.8344, 0.9657], ["O", 0.1866, 0.4618, 0.7411], ["O", 0.9945, 0.4935, 0.6321], ["Sc", 0.4819, 0.7715, 0.8235], ["O", 0.2881, 0.1557, 0.9113], ["Sc", 0.1231, 0.1396, 0.888], ["Sc", 0.5797, 0.66, 0.8781], ["Sc", 0.2406, 0.4925, 0.8813], ["O", 0.9898, 0.1506, 0.6838], ["O", 0.6638, 0.3234, 0.9626], ["Sc", 0.2729, 0.0056, 0.8308], ["O", 0.432, 0.9431, 0.8364], ["O", 0.51, 0.5194, 0.6337], ["O", 0.1748, 0.8504, 0.9613], ["Ba", 0.5464, 0.1886, 0.6704], ["O", 0.7252, 0.5519, 0.6935], ["O", 0.4272, 0.2109, 0.8283], ["O", 0.9899, 0.0126, 0.9642], ["O", 0.8359, 0.699, 0.9609], ["Sc", 0.8805, 0.2939, 0.8729], ["O", 0.01, 0.4884, 0.9629], ["O", 0.9456, 0.1468, 0.8636], ["O", 0.0078, 0.0079, 0.633], ["O", 0.6739, 0.8273, 0.6323], ["Sc", 0.7848, 0.0822, 0.7835], ["O", 0.8851, 0.7588, 0.8219], ["Sc", 0.3302, 0.0227, 0.9388], ["O", 0.9434, 0.8523, 0.7608], ["O", 0.6259, 0.8672, 0.7899], ["Sc", 0.108, 0.5718, 0.7102], ["Sc", 0.8435, 0.6717, 0.7306], ["O", 0.9732, 0.2912, 0.7997], ["Sc", 0.8406, 0.8746, 0.9382], ["O", 0.8312, 0.1683, 0.6335], ["Ba", 0.9598, 0.617, 0.9214], ["Sc", 0.662, 0.1654, 0.9398], ["Sc", 0.5474, 0.9295, 0.8809], ["Sc", 0.9905, 0.3388, 0.6585], ["O", 0.0695, 0.688, 0.6791], ["O", 0.486, 0.0219, 0.9114], ["O", 0.1118, 0.0341, 0.848], ["Sc", 0.0298, 0.7252, 0.7828], ["O", 0.3402, 0.6742, 0.9639], ["O", 0.8262, 0.1635, 0.9649], ["O", 0.1639, 0.3269, 0.6332], ["O", 0.3684, 0.5688, 0.8043], ["O", 0.4039, 0.6944, 0.8665], ["Sc", 0.7664, 0.5708, 0.8416], ["Ba", 0.5354, 0.8176, 0.7287], ["Sc", 0.3233, 0.3306, 0.9369], ["O", 0.3454, 0.1805, 0.632], ["O", 0.7393, 0.8798, 0.6877], ["Sc", 0.666, 0.6763, 0.6652], ["O", 0.1424, 0.3129, 0.9116], ["O", 0.1675, 0.4611, 0.6834], ["Sc", 0.384, 0.3849, 0.8231], ["O", 0.8168, 0.553, 0.7798], ["O", 0.6872, 0.1981, 0.7928], ["O", 0.6788, 0.1249, 0.865], ["O", 0.6701, 0.6776, 0.7489], ["Sc", 0.8341, 1.0, 0.653], ["O", 0.6697, 0.841, 0.8497], ["Sc", 0.3394, 0.4902, 0.6593], ["O", 0.0597, 0.4946, 0.8803], ["O", 0.5694, 0.5366, 0.84], ["O", 0.2173, 0.2659, 0.7935], ["Sc", 0.2863, 0.8047, 0.6573]]}, "structure_after_r2scan": {"lattice_angstrom": [[9.228, 5.328, 0.0], [-9.228, 5.328, 0.0], [0.0, 0.0, 45.89]], "sites_fractional": [["Si", 0.0004, 0.5, 0.5961], ["Si", 0.1664, 0.8355, 0.5966], ["Si", 0.0041, 0.0004, 0.5968], ["Si", 0.1649, 0.3301, 0.5964], ["Si", 0.3317, 0.6631, 0.5983], ["Si", 0.3385, 0.1681, 0.5965], ["Si", 0.5018, 0.5009, 0.5969], ["Si", 0.6653, 0.8292, 0.5965], ["Si", 0.494, 0.9925, 0.5987], ["Si", 0.6717, 0.3394, 0.5984], ["Si", 0.8324, 0.6676, 0.5975], ["Si", 0.8296, 0.1648, 0.5969], ["C", 0.1679, 0.6673, 0.5838], ["C", 0.3342, 0.9998, 0.5831], ["C", 0.169, 0.1662, 0.5833], ["C", 0.3325, 0.4982, 0.5838], ["C", 0.4988, 0.83, 0.5841], ["C", 0.5037, 0.3356, 0.5838], ["C", 0.6668, 0.6657, 0.5829], ["C", 0.8341, 0.9996, 0.5842], ["C", 0.6628, 0.1648, 0.5852], ["C", 0.8355, 0.5028, 0.5832], ["C", 0.9989, 0.833, 0.5835], ["C", 0.9978, 0.3308, 0.5834], ["Si", 0.1671, 0.6669, 0.5425], ["Si", 0.3338, 1.0, 0.5423], ["Si", 0.1671, 0.1664, 0.5422], ["Si", 0.3333, 0.4999, 0.5425], ["Si", 0.4993, 0.8325, 0.5427], ["Si", 0.501, 0.3338, 0.5425], ["Si", 0.6666, 0.6662, 0.5421], ["Si", 0.8336, 0.9999, 0.5425], ["Si", 0.6653, 0.1662, 0.543], ["Si", 0.8335, 0.5006, 0.5423], ["Si", 0.9996, 0.833, 0.5423], ["Si", 0.9993, 0.3326, 0.5422], ["C", 0.1667, 0.5, 0.5287], ["C", 0.3333, 0.8333, 0.5287], ["C", 0.1667, 1.0, 0.5287], ["C", 0.3333, 0.3333, 0.5287], ["C", 0.5, 0.6667, 0.5287], ["C", 0.5, 0.1667, 0.5287], ["C", 0.6667, 0.5, 0.5287], ["C", 0.8333, 0.8333, 0.5287], ["C", 0.6667, 1.0, 0.5287], ["C", 0.8333, 0.3333, 0.5287], ["C", 0.0, 0.6667, 0.5287], ["C", 0.0, 0.1667, 0.5287], ["Si", 0.1667, 0.5, 0.4874], ["Si", 0.3333, 0.8333, 0.4874], ["Si", 0.1667, 1.0, 0.4874], ["Si", 0.3333, 0.3333, 0.4874], ["Si", 0.5, 0.6667, 0.4874], ["Si", 0.5, 0.1667, 0.4874], ["Si", 0.6667, 0.5, 0.4874], ["Si", 0.8333, 0.8333, 0.4874], ["Si", 0.6667, 1.0, 0.4874], ["Si", 0.8333, 0.3333, 0.4874], ["Si", 0.0, 0.6667, 0.4874], ["Si", 0.0, 0.1667, 0.4874], ["C", 0.1667, 0.6667, 0.4737], ["C", 0.3333, 0.0, 0.4737], ["C", 0.1667, 0.1667, 0.4737], ["C", 0.3333, 0.5, 0.4737], ["C", 0.5, 0.8333, 0.4737], ["C", 0.5, 0.3333, 0.4737], ["C", 0.6667, 0.6667, 0.4737], ["C", 0.8333, 0.0, 0.4737], ["C", 0.6667, 0.1667, 0.4737], ["C", 0.8333, 0.5, 0.4737], ["C", 0.0, 0.8333, 0.4737], ["C", 0.0, 0.3333, 0.4737], ["Si", 0.1667, 0.6667, 0.4326], ["Si", 0.3333, 0.0, 0.4326], ["Si", 0.1667, 0.1667, 0.4326], ["Si", 0.3333, 0.5, 0.4326], ["Si", 0.5, 0.8333, 0.4326], ["Si", 0.5, 0.3333, 0.4326], ["Si", 0.6667, 0.6667, 0.4326], ["Si", 0.8333, 0.0, 0.4326], ["Si", 0.6667, 0.1667, 0.4326], ["Si", 0.8333, 0.5, 0.4326], ["Si", 0.0, 0.8333, 0.4326], ["Si", 0.0, 0.3333, 0.4326], ["C", 1.0, 0.5, 0.419], ["C", 0.1667, 0.8333, 0.419], ["C", 0.0, 0.0, 0.419], ["C", 0.1667, 0.3333, 0.419], ["C", 0.3333, 0.6667, 0.419], ["C", 0.3333, 0.1667, 0.419], ["C", 0.5, 0.5, 0.419], ["C", 0.6667, 0.8333, 0.419], ["C", 0.5, 1.0, 0.419], ["C", 0.6667, 0.3333, 0.419], ["C", 0.8333, 0.6667, 0.419], ["C", 0.8333, 0.1667, 0.419], ["Si", 1.0, 0.5, 0.3777], ["Si", 0.1667, 0.8333, 0.3777], ["Si", 0.0, 0.0, 0.3777], ["Si", 0.1667, 0.3333, 0.3777], ["Si", 0.3333, 0.6667, 0.3777], ["Si", 0.3333, 0.1667, 0.3777], ["Si", 0.5, 0.5, 0.3777], ["Si", 0.6667, 0.8333, 0.3777], ["Si", 0.5, 1.0, 0.3777], ["Si", 0.6667, 0.3333, 0.3777], ["Si", 0.8333, 0.6667, 0.3777], ["Si", 0.8333, 0.1667, 0.3777], ["C", 0.1667, 0.6667, 0.364], ["C", 0.3333, 0.0, 0.364], ["C", 0.1667, 0.1667, 0.364], ["C", 0.3333, 0.5, 0.364], ["C", 0.5, 0.8333, 0.364], ["C", 0.5, 0.3333, 0.364], ["C", 0.6667, 0.6667, 0.364], ["C", 0.8333, 0.0, 0.364], ["C", 0.6667, 0.1667, 0.364], ["C", 0.8333, 0.5, 0.364], ["C", 0.0, 0.8333, 0.364], ["C", 0.0, 0.3333, 0.364], ["H", 0.1667, 0.6667, 0.3406], ["H", 0.3333, 0.0, 0.3406], ["H", 0.1667, 0.1667, 0.3406], ["H", 0.3333, 0.5, 0.3406], ["H", 0.5, 0.8333, 0.3406], ["H", 0.5, 0.3333, 0.3406], ["H", 0.6667, 0.6667, 0.3406], ["H", 0.8333, 0.0, 0.3406], ["H", 0.6667, 0.1667, 0.3406], ["H", 0.8333, 0.5, 0.3406], ["H", 0.0, 0.8333, 0.3406], ["H", 0.0, 0.3333, 0.3406], ["Si", 0.0012, 0.4975, 0.9986], ["Si", 0.1655, 0.8341, 0.9979], ["Si", 0.9999, 0.0027, 0.9999], ["Si", 0.1695, 0.3334, 0.002], ["Si", 0.3324, 0.6671, 0.9993], ["Si", 0.3338, 0.1672, 0.0014], ["Si", 0.4979, 0.4982, 0.0003], ["Si", 0.6653, 0.8332, 0.0014], ["Si", 0.497, 0.0008, 0.0016], ["Si", 0.6663, 0.3324, 0.9981], ["Si", 0.8328, 0.6713, 0.9977], ["Si", 0.8298, 0.1624, 0.0015], ["C", 0.1652, 0.6667, 0.0122], ["C", 0.3299, 0.9985, 0.0142], ["C", 0.1668, 0.1661, 0.0145], ["C", 0.3338, 0.5018, 0.0143], ["C", 0.4985, 0.8337, 0.0138], ["C", 0.5018, 0.334, 0.0135], ["C", 0.6657, 0.6654, 0.0134], ["C", 0.8323, 0.9987, 0.0145], ["C", 0.6661, 0.1676, 0.0141], ["C", 0.834, 0.502, 0.011], ["C", 0.9997, 0.8344, 0.0125], ["C", 0.9991, 0.3313, 0.0136], ["Si", 0.1662, 0.6668, 0.0541], ["Si", 0.3319, 0.9992, 0.055], ["Si", 0.1664, 0.166, 0.0552], ["Si", 0.3336, 0.5006, 0.055], ["Si", 0.4995, 0.8331, 0.0549], ["Si", 0.5008, 0.3336, 0.0547], ["Si", 0.6667, 0.6661, 0.0546], ["Si", 0.8331, 0.9996, 0.0552], ["Si", 0.6665, 0.1671, 0.055], ["Si", 0.8334, 0.5007, 0.0537], ["Si", 0.0, 0.8332, 0.0541], ["Si", 0.9997, 0.3331, 0.0549], ["C", 0.1667, 0.5, 0.0685], ["C", 0.3333, 0.8333, 0.0685], ["C", 0.1667, 1.0, 0.0685], ["C", 0.3333, 0.3333, 0.0685], ["C", 0.5, 0.6667, 0.0685], ["C", 0.5, 0.1667, 0.0685], ["C", 0.6667, 0.5, 0.0685], ["C", 0.8333, 0.8333, 0.0685], ["C", 0.6667, 1.0, 0.0685], ["C", 0.8333, 0.3333, 0.0685], ["C", 0.0, 0.6667, 0.0685], ["C", 0.0, 0.1667, 0.0685], ["Si", 0.1667, 0.5, 0.1097], ["Si", 0.3333, 0.8333, 0.1097], ["Si", 0.1667, 1.0, 0.1097], ["Si", 0.3333, 0.3333, 0.1097], ["Si", 0.5, 0.6667, 0.1097], ["Si", 0.5, 0.1667, 0.1097], ["Si", 0.6667, 0.5, 0.1097], ["Si", 0.8333, 0.8333, 0.1097], ["Si", 0.6667, 1.0, 0.1097], ["Si", 0.8333, 0.3333, 0.1097], ["Si", 0.0, 0.6667, 0.1097], ["Si", 0.0, 0.1667, 0.1097], ["C", 0.1667, 0.6667, 0.1235], ["C", 0.3333, 0.0, 0.1235], ["C", 0.1667, 0.1667, 0.1235], ["C", 0.3333, 0.5, 0.1235], ["C", 0.5, 0.8333, 0.1235], ["C", 0.5, 0.3333, 0.1235], ["C", 0.6667, 0.6667, 0.1235], ["C", 0.8333, 0.0, 0.1235], ["C", 0.6667, 0.1667, 0.1235], ["C", 0.8333, 0.5, 0.1235], ["C", 0.0, 0.8333, 0.1235], ["C", 0.0, 0.3333, 0.1235], ["Si", 0.1667, 0.6667, 0.1646], ["Si", 0.3333, 0.0, 0.1646], ["Si", 0.1667, 0.1667, 0.1646], ["Si", 0.3333, 0.5, 0.1646], ["Si", 0.5, 0.8333, 0.1646], ["Si", 0.5, 0.3333, 0.1646], ["Si", 0.6667, 0.6667, 0.1646], ["Si", 0.8333, 0.0, 0.1646], ["Si", 0.6667, 0.1667, 0.1646], ["Si", 0.8333, 0.5, 0.1646], ["Si", 0.0, 0.8333, 0.1646], ["Si", 0.0, 0.3333, 0.1646], ["C", 1.0, 0.5, 0.1782], ["C", 0.1667, 0.8333, 0.1782], ["C", 0.0, 0.0, 0.1782], ["C", 0.1667, 0.3333, 0.1782], ["C", 0.3333, 0.6667, 0.1782], ["C", 0.3333, 0.1667, 0.1782], ["C", 0.5, 0.5, 0.1782], ["C", 0.6667, 0.8333, 0.1782], ["C", 0.5, 1.0, 0.1782], ["C", 0.6667, 0.3333, 0.1782], ["C", 0.8333, 0.6667, 0.1782], ["C", 0.8333, 0.1667, 0.1782], ["Si", 1.0, 0.5, 0.2195], ["Si", 0.1667, 0.8333, 0.2195], ["Si", 0.0, 0.0, 0.2195], ["Si", 0.1667, 0.3333, 0.2195], ["Si", 0.3333, 0.6667, 0.2195], ["Si", 0.3333, 0.1667, 0.2195], ["Si", 0.5, 0.5, 0.2195], ["Si", 0.6667, 0.8333, 0.2195], ["Si", 0.5, 1.0, 0.2195], ["Si", 0.6667, 0.3333, 0.2195], ["Si", 0.8333, 0.6667, 0.2195], ["Si", 0.8333, 0.1667, 0.2195], ["C", 0.1667, 0.6667, 0.2332], ["C", 0.3333, 0.0, 0.2332], ["C", 0.1667, 0.1667, 0.2332], ["C", 0.3333, 0.5, 0.2332], ["C", 0.5, 0.8333, 0.2332], ["C", 0.5, 0.3333, 0.2332], ["C", 0.6667, 0.6667, 0.2332], ["C", 0.8333, 0.0, 0.2332], ["C", 0.6667, 0.1667, 0.2332], ["C", 0.8333, 0.5, 0.2332], ["C", 0.0, 0.8333, 0.2332], ["C", 0.0, 0.3333, 0.2332], ["H", 0.1667, 0.6667, 0.2565], ["H", 0.3333, 0.0, 0.2565], ["H", 0.1667, 0.1667, 0.2565], ["H", 0.3333, 0.5, 0.2565], ["H", 0.5, 0.8333, 0.2565], ["H", 0.5, 0.3333, 0.2565], ["H", 0.6667, 0.6667, 0.2565], ["H", 0.8333, 0.0, 0.2565], ["H", 0.6667, 0.1667, 0.2565], ["H", 0.8333, 0.5, 0.2565], ["H", 0.0, 0.8333, 0.2565], ["H", 0.0, 0.3333, 0.2565], ["O", 0.324, 0.6545, 0.6346], ["Sc", 0.8554, 0.3802, 0.8012], ["O", 0.4745, 0.9686, 0.6344], ["Sc", 0.1642, 0.4326, 0.7847], ["O", 0.0195, 0.6593, 0.7387], ["Sc", 0.8767, 0.5438, 0.6603], ["O", 0.7718, 0.0228, 0.743], ["O", 0.3003, 0.9954, 0.6834], ["O", 0.6294, 0.8022, 0.9087], ["O", 0.0684, 0.5527, 0.7936], ["O", 0.4827, 0.5805, 0.689], ["O", 0.8919, 0.3936, 0.6872], ["Sc", 0.5846, 0.1481, 0.833], ["O", 0.2927, 0.7529, 0.7072], ["O", 0.1677, 0.8457, 0.6319], ["O", 0.2279, 0.3191, 0.8535], ["Sc", 0.0903, 0.0333, 0.7757], ["Sc", 0.1988, 0.0813, 0.6607], ["O", 0.8338, 0.278, 0.9149], ["O", 0.2893, 0.276, 0.6848], ["O", 0.4915, 0.0117, 0.9662], ["Sc", 0.0474, 0.1668, 0.8281], ["O", 0.7793, 0.3637, 0.8421], ["O", 0.1815, 0.915, 0.7903], ["O", 0.9139, 0.9958, 0.8006], ["Sc", 0.8737, 0.8691, 0.8595], ["O", 0.7779, 0.6525, 0.8776], ["O", 0.1035, 0.1191, 0.7367], ["Sc", 0.4952, 0.6666, 0.9423], ["O", 0.175, 0.33, 0.9663], ["O", 0.4171, 0.5056, 0.909], ["O", 0.9879, 0.8648, 0.7031], ["O", 0.692, 0.3599, 0.6337], ["Sc", 0.162, 0.8446, 0.7107], ["Sc", 0.7603, 0.7591, 0.7885], ["Sc", 0.1451, 0.2869, 0.711], ["O", 0.3365, 0.1713, 0.9657], ["O", 0.4863, 0.4941, 0.9643], ["Sc", 0.9009, 0.9887, 0.7176], ["O", 0.9576, 0.9234, 0.9018], ["Ba", 0.5058, 0.4085, 0.7235], ["Sc", 0.002, 0.3076, 0.943], ["O", 0.8238, 0.6672, 0.6334], ["O", 0.6656, 0.8283, 0.9655], ["O", 0.1662, 0.4403, 0.7409], ["O", 0.9965, 0.4912, 0.6318], ["Sc", 0.4712, 0.7474, 0.8246], ["O", 0.2895, 0.1438, 0.9114], ["Sc", 0.1208, 0.1191, 0.8889], ["Sc", 0.5743, 0.6362, 0.8781], ["Sc", 0.2341, 0.4706, 0.8817], ["O", 0.9688, 0.1465, 0.6856], ["O", 0.6663, 0.3202, 0.9623], ["Sc", 0.2632, 0.9816, 0.8299], ["O", 0.421, 0.9201, 0.836], ["O", 0.5056, 0.5128, 0.6327], ["O", 0.1722, 0.844, 0.9619], ["Ba", 0.5816, 0.1721, 0.6692], ["O", 0.7343, 0.5562, 0.6906], ["O", 0.4163, 0.1864, 0.8278], ["O", 0.9906, 0.0097, 0.9644], ["O", 0.8338, 0.6919, 0.9615], ["Sc", 0.8732, 0.2702, 0.8733], ["O", 0.0064, 0.4801, 0.9628], ["O", 0.9383, 0.1203, 0.8646], ["O", 0.0111, 0.0063, 0.6333], ["O", 0.6739, 0.8257, 0.6323], ["Sc", 0.7701, 0.0543, 0.7844], ["O", 0.8842, 0.7502, 0.8232], ["Sc", 0.3272, 0.0103, 0.9395], ["O", 0.93, 0.8318, 0.7608], ["O", 0.6159, 0.8381, 0.7899], ["Sc", 0.0962, 0.5505, 0.7108], ["Sc", 0.8487, 0.6848, 0.7255], ["O", 0.9663, 0.2688, 0.8023], ["Sc", 0.8418, 0.866, 0.9396], ["O", 0.8262, 0.1584, 0.6338], ["Ba", 0.9294, 0.5865, 0.9218], ["Sc", 0.6589, 0.1555, 0.9407], ["Sc", 0.541, 0.906, 0.8822], ["Sc", 0.99, 0.3314, 0.6577], ["O", 0.0716, 0.6838, 0.6797], ["O", 0.4836, 0.0052, 0.9116], ["O", 0.1068, 0.0117, 0.8484], ["Sc", 0.0124, 0.6993, 0.7835], ["O", 0.3415, 0.6686, 0.9638], ["O", 0.8239, 0.1563, 0.9652], ["O", 0.1576, 0.3267, 0.6322], ["O", 0.3552, 0.5449, 0.8048], ["O", 0.3975, 0.674, 0.8668], ["Sc", 0.7602, 0.5491, 0.8394], ["Ba", 0.5218, 0.7739, 0.7312], ["Sc", 0.3195, 0.3182, 0.9377], ["O", 0.3472, 0.1723, 0.6321], ["O", 0.7413, 0.8586, 0.688], ["Sc", 0.6584, 0.6645, 0.6629], ["O", 0.1354, 0.2926, 0.9118], ["O", 0.1649, 0.4492, 0.6832], ["Sc", 0.3757, 0.3621, 0.8231], ["O", 0.8017, 0.5325, 0.7915], ["O", 0.6795, 0.1767, 0.7941], ["O", 0.6731, 0.097, 0.8646], ["O", 0.6654, 0.6424, 0.7488], ["Sc", 0.837, 0.9915, 0.6536], ["O", 0.6618, 0.8159, 0.8492], ["Sc", 0.332, 0.4698, 0.6584], ["O", 0.053, 0.4709, 0.8793], ["O", 0.5622, 0.5156, 0.8392], ["O", 0.2072, 0.2416, 0.7944], ["Sc", 0.2845, 0.8, 0.6581]]}, "definitions": "The barrier for holes is the channel's valence edge less the insulator's, and that for electrons is the insulator's conduction edge less the channel's. By our own rule, the glass's valence edge passes over one filled level for every 20 anions, which in oxides usually puts it 0.2 to 0.7 eV under the highest, and with nitrogen can put it further. Its conduction edge passes over up to as many empty levels that are spread over fewer than ten atoms.", "run_times": ["r²SCAN and HSE06 on the channel's crystal (8 atoms): 8 s on 16 vCPUs (Intel Xeon).", "melt, quench and vibrations of the glass with PET-MAD, 6 runs (103 atoms): 1,893 to 2,039 s each on 4 vCPUs (AMD EPYC).", "r²SCAN relaxation of the glass in the DFT code, 6 runs (103 atoms): 103 to 408 s each on 16 vCPUs (AMD EPYC).", "levels of the glass in the DFT code, once with HSE06 and twice with dielectric-dependent PBE0, 6 runs (103 atoms): 281 to 485 s each on 16 vCPUs (AMD EPYC).", "melt and quench of the insulator on the channel with PET-MAD, 10 runs (278 atoms): 634 to 1,672 s each on 16 vCPUs (AMD EPYC, Intel Xeon).", "r²SCAN relaxation of the stack in the DFT code, 10 runs (374 atoms): 178 to 445 s each on 16 vCPUs (AMD EPYC, Intel Xeon)."]}